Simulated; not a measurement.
{"formula": "CaCu(AsO4)(OH)", "space_group": "P2_12_12_1", "property": "band gap and magnetic moments under pressure", "method": {"name": "r²SCAN, from cells of slightly less and more volume with the shape and atoms relaxed, at 0 K", "program": "dft", "known_error": "In our tests of r²SCAN on nine mostly stiff crystals without moments, the gap's dE/d ln V was on average 1.0 eV from the measured one and its dE/dP 7 meV per GPa, though a soft crystal's error per GPa can be many times that, and those tests say nothing of a magnet's slopes."}, "notes": ["The remaining notes are on the crystal's structure and ground state.", "r²SCAN can choose the wrong magnetic order, or give one to a crystal that really has none."], "caution": "The crystal's structure or ground state is in some doubt; see the notes after the results.", "values": {"gap_slope_with_pressure_meV_per_GPa": -28.0, "gap_slope_with_log_volume_eV": 2.56, "least_direct_gap_slope_with_log_volume_eV": 2.55, "log_moment_slope_with_log_volume": 0.06, "hydrostatic_bulk_modulus_GPa": 91.1}, "structure": {"cell": {"a": 5.81, "b": 7.35, "c": 9.311}, "sites": [["Ca", "4a", 0.0212, 0.1335, 0.1772], ["Cu", "4a", 0.2509, 0.2542, 0.499], ["H", "4a", -0.0146, 0.4915, 0.0185], ["As", "4a", 0.0157, 0.6178, 0.6661], ["O", "4a", 0.0036, 0.11, 0.4322], ["O", "4a", 0.0038, 0.9371, 0.9533], ["O", "4a", 0.0881, 0.7907, 0.5554], ["O", "4a", 0.2363, 0.1387, 0.7464], ["O", "4a", 0.2437, 0.5995, 0.7776]], "relaxed_in": "r²SCAN", "starting_structure": "a measured one from the Crystallography Open Database"}, "ground_state": {"method": "r²SCAN", "program": "dft", "energy_above_hull_meV_per_atom": 0, "band_gap_eV": 1.33, "magnetic_order": "antiferromagnetic"}, "notes_on_the_results": {"notes": ["With 2% less and more volume (steps of 0.02 in ln V), and the shape and atoms relaxed, in the same magnetic order, the pressure changes by +1.94 and −1.70 GPa, which is a bulk modulus of 91.1 GPa. Each 1% of volume changes a by 0.22%, b by 0.29% and c by 0.49%.", "The r²SCAN gap changes by −51 meV when squeezed and by +51 meV when stretched, so dE/d ln V is 2.56 eV and dE/dP is −28.0 meV per GPa.", "The gap stays direct, so the least direct gap has nearly the same slope.", "The integral of the spin density's size, which is 0.11 μB per atom, changes by −0.10% when squeezed and by +0.13% when stretched, so d ln m/d ln V is 0.06.", "The remaining notes are on the crystal's structure and ground state.", "Without a U, the gap in r²SCAN of a compound with moments on an open d shell can be several times too narrow."]}, "run_times": {"this_property": ["r²SCAN relaxation in a fixed cell, 7 runs (72 atoms, 48 k-points, spin-polarised): from 2.1 min (3 steps) to 4.2 min (6 steps) on 16 vCPUs (AMD EPYC), summing to 23 min.", "r²SCAN single point with band energies, 3 runs (72 atoms, 48 k-points, bands at 31 k-points, spin-polarised): 2.3 to 3.0 min each on 16 vCPUs (AMD EPYC), summing to 8.0 min.", "Together these used 8.3 vCPU-hours."]}}